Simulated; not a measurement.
{"formula": "SrLaAgAu", "space_group": "Amm2", "property": "Mössbauer parameters", "of": {"nucleus": "197Au"}, "method": {"name": "r²SCAN", "program": "dft", "known_error": "Those of linear gold(I) were 11 to 38% too small, and those of square-planar gold(III) up to 1.9 mm/s off, most of all where the measured one is near zero."}, "notes": ["Spin–orbit coupling is left out, which can move the gradients at and beside Au. In our tests it moved some heavy elements' by next to nothing, and Bi's in Bi₂Se₃ by over half.", "Where the asymmetry is near 1, the signs and Vzz's axis say little.", "The line was fitted to shifts from −1.47 to +2.45 mm/s, so one outside that range may be further off."], "structure": {"cell": {"a": 4.824, "b": 4.131, "c": 11.652}, "sites": [["Sr", "2a", 0, 0, 0], ["La", "2b", 0.5, 0, 0.2731], ["Ag", "2b", 0.5, 0, 0.5629], ["Au", "2a", 0, 0, 0.7221]], "relaxed_in": "r²SCAN", "starting_structure": "a calculated one from the Alexandria database"}, "values": {"sites": {"Au": {"isomer_shift_mm_per_s": null, "quadrupole_splitting_mm_per_s": 2.02, "Vzz_1e21_V_per_m2": 16.8, "asymmetry": 0.93, "Vzz_axis": "along b"}}}, "ground_state": {"method": "r²SCAN", "program": "dft", "energy_above_hull_meV_per_atom": 47, "magnetic_order": "none"}, "notes_on_the_results": {"notes": ["The parameters are for atoms at rest. Velocities are for the γ ray of 77.3 keV. The splitting has the sign of eQVzz, for the ground level's tabulated quadrupole moment Q of +547 mb (Stone, IAEA, INDC(NDS)-0833, 2021).", "At Au the isomer shift comes out as +6.78 mm/s.", "By Löwdin's projections in the DFT code, Au's d orbitals hold 9.63 electrons, and dxy + dx²−y² − (dxz + dyz)/2 − dz² is 0.00, with z along the axis of Vzz. These counts move charge from anions to cations, so they compare only between sites with like neighbours, and to about 0.03 electron. A positive imbalance makes Vzz more positive, but uneven p orbitals, which aren't counted, often outweigh it.", "The isomer shift is against a source in Pt, from the density at the nucleus by a straight line that is fitted to the measured shifts of 12 sites. It misses those by nearly a fifth of their range, so the shift isn't given as a value."]}, "run_times": {"this_property": ["r²SCAN single point with electric field gradients (4 atoms, 8,712 k-points): 1.7 min on 16 vCPUs (Intel Xeon).", "r²SCAN single point with electric field gradients on a coarser k-mesh as a check (4 atoms, 3,600 k-points): 73 s on 4 vCPUs (Intel Xeon).", "r²SCAN single point (4 atoms, 1,920 k-points): 53 s on 4 vCPUs (AMD EPYC).", "Together these used 36 vCPU-minutes."]}}